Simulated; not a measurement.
{"material": "amorphous Ge₀.₆Sc₀.₄O₁.₈ on GaN", "family": "amorphous insulators on GaN and silicon carbide", "design": {"channel": "GaN", "host": "Ge", "guest": "Sc", "share": 0.4, "nitrogen": 0}, "what": "one periodic stack of amorphous Ge₀.₆Sc₀.₄O₁.₈ and GaN(0001), with two interfaces", "formula": "Ga120Sc16Ge24H18N120O81", "method": "Quenched from the melt with the learned potential PET-MAD, and partly relaxed in r²SCAN with the channel's inner planes held. The barriers use this stack's line-up, HSE06 edges for the channel, and dielectric-dependent PBE0 edges for the vibrating glass. The channel is two mirrored halves, whose backs are capped with hydrogen and face each other across a gap.", "check_against_measurements": {"summary": "Barriers for holes were compared with 18 photoemission values from three groups, mostly of simple oxides on GaN. A change of insulator within one group's values was 0.63 eV off, against 1.03 eV for predicting no change, but among the metal oxides alone it was hardly better than predicting no change. Barriers for electrons failed the same check (1.6 eV off, no better than no change), and oxynitrides, the interface's own dipole and the other properties are unchecked.", "properties": {"barrier for holes": {"bar": "missed, with an error in a change of 0.63 eV, where 0.5 was allowed and predicting no change gives 1.03", "least_change_taken_as_resolved": "0.65 eV"}}, "failed": {"barrier for electrons": "an error in a change of 1.63 eV, against a bar of 0.50 and 1.60 for predicting no change"}}, "known_limit": "Against 12 measured cases on GaN and SiC, ten of this method's conduction edges were within about 0.8 eV, as often high as low. MgO's was about 3 eV too low, and that of an oxide of Al and Ti 1.5 eV too high. So a change in the barrier for electrons between insulators was no better than predicting none.", "caveats": ["By our own rule, a cell is partly crystallised if its cations' strongest Bragg peak is over half a perfect crystal's. Glassy ones have 0.15 to 0.4 of it, and some lie between.", "The hybrid's gaps of these glasses can miss those of real films by about 2 eV either way. Silica's is 9.9 eV against a measured 8.9 (Afanas'ev and Stesmans, 2000), and MgO's barriers on GaN are 2.3 eV for holes and 0.1 for electrons, against a measured 1.2 and 2.8 (Supardan and colleagues, 2019)."], "quench_ps": 13.8, "partly_crystallised": false, "strongest_bragg_peak_of_the_cations": 0.216, "barriers_ev": {"electrons": 1.458, "holes": 1.495}, "r2scan_gap_at_one_k_point_ev": 2.292, "largest_force_left_ev_angstrom": 0.099, "structure_from_learned_potential": {"lattice_angstrom": [[9.567, 5.524, 0.0], [-9.567, 5.524, 0.0], [0.0, 0.0, 48.222]], "sites_fractional": [["Ga", 0.9999, 0.4997, 0.5822], ["Ga", 0.1675, 0.8334, 0.5807], ["Ga", 0.9963, 0.0011, 0.5828], ["Ga", 0.1695, 0.3363, 0.581], ["Ga", 0.3318, 0.6641, 0.581], ["Ga", 0.33, 0.1651, 0.5789], ["Ga", 0.5017, 0.4997, 0.5806], ["Ga", 0.6635, 0.8316, 0.5817], ["Ga", 0.5009, 0.0039, 0.58], ["Ga", 0.6633, 0.3339, 0.5823], ["Ga", 0.8378, 0.6662, 0.5833], ["Ga", 0.8323, 0.1717, 0.5831], ["N", 0.1654, 0.6657, 0.5682], ["N", 0.3322, 0.0003, 0.5669], ["N", 0.1622, 0.1647, 0.5681], ["N", 0.3355, 0.499, 0.5673], ["N", 0.4987, 0.8343, 0.5685], ["N", 0.4971, 0.3309, 0.5679], ["N", 0.6721, 0.6694, 0.5688], ["N", 0.831, 0.0024, 0.5698], ["N", 0.6689, 0.1708, 0.5682], ["N", 0.8328, 0.499, 0.5687], ["N", 0.0001, 0.8369, 0.5695], ["N", 0.0001, 0.3333, 0.5691], ["Ga", 0.1664, 0.6662, 0.5279], ["Ga", 0.3331, 0.9997, 0.5271], ["Ga", 0.1655, 0.1662, 0.5277], ["Ga", 0.3337, 0.4997, 0.5275], ["Ga", 0.4998, 0.8332, 0.528], ["Ga", 0.5003, 0.3333, 0.5276], ["Ga", 0.6682, 0.6673, 0.5283], ["Ga", 0.8332, 0.0006, 0.5286], ["Ga", 0.6676, 0.1679, 0.528], ["Ga", 0.8334, 0.5001, 0.5284], ["Ga", 0.9996, 0.8338, 0.5285], ["Ga", 0.9997, 0.3333, 0.5284], ["N", 0.0, 0.5, 0.5147], ["N", 0.1667, 0.8333, 0.5147], ["N", 0.0, 0.0, 0.5147], ["N", 0.1667, 0.3333, 0.5147], ["N", 0.3333, 0.6667, 0.5147], ["N", 0.3333, 0.1667, 0.5147], ["N", 0.5, 0.5, 0.5147], ["N", 0.6667, 0.8333, 0.5147], ["N", 0.5, 0.0, 0.5147], ["N", 0.6667, 0.3333, 0.5147], ["N", 0.8333, 0.6667, 0.5147], ["N", 0.8333, 0.1667, 0.5147], ["Ga", 0.0, 0.5, 0.4741], ["Ga", 0.1667, 0.8333, 0.4741], ["Ga", 0.0, 0.0, 0.4741], ["Ga", 0.1667, 0.3333, 0.4741], ["Ga", 0.3333, 0.6667, 0.4741], ["Ga", 0.3333, 0.1667, 0.4741], ["Ga", 0.5, 0.5, 0.4741], ["Ga", 0.6667, 0.8333, 0.4741], ["Ga", 0.5, 0.0, 0.4741], ["Ga", 0.6667, 0.3333, 0.4741], ["Ga", 0.8333, 0.6667, 0.4741], ["Ga", 0.8333, 0.1667, 0.4741], ["N", 0.1667, 0.6667, 0.4608], ["N", 0.3333, 1.0, 0.4608], ["N", 0.1667, 0.1667, 0.4608], ["N", 0.3333, 0.5, 0.4608], ["N", 0.5, 0.8333, 0.4608], ["N", 0.5, 0.3333, 0.4608], ["N", 0.6667, 0.6667, 0.4608], ["N", 0.8333, 1.0, 0.4608], ["N", 0.6667, 0.1667, 0.4608], ["N", 0.8333, 0.5, 0.4608], ["N", 0.0, 0.8333, 0.4608], ["N", 1.0, 0.3333, 0.4608], ["Ga", 0.1667, 0.6667, 0.4203], ["Ga", 0.3333, 1.0, 0.4203], ["Ga", 0.1667, 0.1667, 0.4203], ["Ga", 0.3333, 0.5, 0.4203], ["Ga", 0.5, 0.8333, 0.4203], ["Ga", 0.5, 0.3333, 0.4203], ["Ga", 0.6667, 0.6667, 0.4203], ["Ga", 0.8333, 1.0, 0.4203], ["Ga", 0.6667, 0.1667, 0.4203], ["Ga", 0.8333, 0.5, 0.4203], ["Ga", 0.0, 0.8333, 0.4203], ["Ga", 1.0, 0.3333, 0.4203], ["N", 0.0, 0.5, 0.407], ["N", 0.1667, 0.8333, 0.407], ["N", 0.0, 0.0, 0.407], ["N", 0.1667, 0.3333, 0.407], ["N", 0.3333, 0.6667, 0.407], ["N", 0.3333, 0.1667, 0.407], ["N", 0.5, 0.5, 0.407], ["N", 0.6667, 0.8333, 0.407], ["N", 0.5, 0.0, 0.407], ["N", 0.6667, 0.3333, 0.407], ["N", 0.8333, 0.6667, 0.407], ["N", 0.8333, 0.1667, 0.407], ["Ga", 0.0, 0.5, 0.3664], ["Ga", 0.1667, 0.8333, 0.3664], ["Ga", 0.0, 0.0, 0.3664], ["Ga", 0.1667, 0.3333, 0.3664], ["Ga", 0.3333, 0.6667, 0.3664], ["Ga", 0.3333, 0.1667, 0.3664], ["Ga", 0.5, 0.5, 0.3664], ["Ga", 0.6667, 0.8333, 0.3664], ["Ga", 0.5, 0.0, 0.3664], ["Ga", 0.6667, 0.3333, 0.3664], ["Ga", 0.8333, 0.6667, 0.3664], ["Ga", 0.8333, 0.1667, 0.3664], ["N", 0.1667, 0.6667, 0.3531], ["N", 0.3333, 1.0, 0.3531], ["N", 0.1667, 0.1667, 0.3531], ["N", 0.3333, 0.5, 0.3531], ["N", 0.5, 0.8333, 0.3531], ["N", 0.5, 0.3333, 0.3531], ["N", 0.6667, 0.6667, 0.3531], ["N", 0.8333, 1.0, 0.3531], ["N", 0.6667, 0.1667, 0.3531], ["N", 0.8333, 0.5, 0.3531], ["N", 0.0, 0.8333, 0.3531], ["N", 1.0, 0.3333, 0.3531], ["H", 0.3333, 1.0, 0.332], ["H", 0.1667, 0.1667, 0.332], ["H", 0.3333, 0.5, 0.332], ["H", 0.5, 0.8333, 0.332], ["H", 0.6667, 0.6667, 0.332], ["H", 0.6667, 0.1667, 0.332], ["H", 0.8333, 0.5, 0.332], ["H", 0.0, 0.8333, 0.332], ["H", 1.0, 0.3333, 0.332], ["Ga", 0.9999, 0.5003, 0.0028], ["Ga", 0.1674, 0.8349, 0.0027], ["Ga", 0.001, 0.0, 0.9992], ["Ga", 0.1595, 0.334, 0.9996], ["Ga", 0.334, 0.6704, 0.0006], ["Ga", 0.3382, 0.1712, 0.999], ["Ga", 0.4988, 0.5004, 0.0015], ["Ga", 0.6642, 0.834, 0.9984], ["Ga", 0.4973, 0.0011, 0.9983], ["Ga", 0.6705, 0.341, 0.9991], ["Ga", 0.8343, 0.668, 0.0028], ["Ga", 0.8317, 0.1665, 0.9995], ["N", 0.167, 0.6675, 0.0143], ["N", 0.3341, 0.0038, 0.0134], ["N", 0.1687, 0.1704, 0.0114], ["N", 0.3292, 0.4997, 0.0132], ["N", 0.5008, 0.8376, 0.0129], ["N", 0.5027, 0.3355, 0.0137], ["N", 0.6662, 0.6691, 0.0131], ["N", 0.833, 0.9993, 0.0122], ["N", 0.6642, 0.169, 0.0116], ["N", 0.8339, 0.5016, 0.0148], ["N", 0.0005, 0.836, 0.0147], ["N", 0.9967, 0.3315, 0.0145], ["Ga", 0.1671, 0.6667, 0.0545], ["Ga", 0.3345, 0.0013, 0.0538], ["Ga", 0.1673, 0.1672, 0.053], ["Ga", 0.3323, 0.4996, 0.0537], ["Ga", 0.5007, 0.8345, 0.0534], ["Ga", 0.5006, 0.3333, 0.0538], ["Ga", 0.6664, 0.6675, 0.0538], ["Ga", 0.8333, 0.9997, 0.053], ["Ga", 0.6662, 0.167, 0.0529], ["Ga", 0.8328, 0.4995, 0.0546], ["Ga", 0.0003, 0.8342, 0.0545], ["Ga", 0.9996, 0.3324, 0.0543], ["N", 0.0, 0.5, 0.0671], ["N", 0.1667, 0.8333, 0.0671], ["N", 0.0, 0.0, 0.0671], ["N", 0.1667, 0.3333, 0.0671], ["N", 0.3333, 0.6667, 0.0671], ["N", 0.3333, 0.1667, 0.0671], ["N", 0.5, 0.5, 0.0671], ["N", 0.6667, 0.8333, 0.0671], ["N", 0.5, 0.0, 0.0671], ["N", 0.6667, 0.3333, 0.0671], ["N", 0.8333, 0.6667, 0.0671], ["N", 0.8333, 0.1667, 0.0671], ["Ga", 0.0, 0.5, 0.1077], ["Ga", 0.1667, 0.8333, 0.1077], ["Ga", 0.0, 0.0, 0.1077], ["Ga", 0.1667, 0.3333, 0.1077], ["Ga", 0.3333, 0.6667, 0.1077], ["Ga", 0.3333, 0.1667, 0.1077], ["Ga", 0.5, 0.5, 0.1077], ["Ga", 0.6667, 0.8333, 0.1077], ["Ga", 0.5, 0.0, 0.1077], ["Ga", 0.6667, 0.3333, 0.1077], ["Ga", 0.8333, 0.6667, 0.1077], ["Ga", 0.8333, 0.1667, 0.1077], ["N", 0.1667, 0.6667, 0.121], ["N", 0.3333, 1.0, 0.121], ["N", 0.1667, 0.1667, 0.121], ["N", 0.3333, 0.5, 0.121], ["N", 0.5, 0.8333, 0.121], ["N", 0.5, 0.3333, 0.121], ["N", 0.6667, 0.6667, 0.121], ["N", 0.8333, 1.0, 0.121], ["N", 0.6667, 0.1667, 0.121], ["N", 0.8333, 0.5, 0.121], ["N", 0.0, 0.8333, 0.121], ["N", 1.0, 0.3333, 0.121], ["Ga", 0.1667, 0.6667, 0.1616], ["Ga", 0.3333, 1.0, 0.1616], ["Ga", 0.1667, 0.1667, 0.1616], ["Ga", 0.3333, 0.5, 0.1616], ["Ga", 0.5, 0.8333, 0.1616], ["Ga", 0.5, 0.3333, 0.1616], ["Ga", 0.6667, 0.6667, 0.1616], ["Ga", 0.8333, 1.0, 0.1616], ["Ga", 0.6667, 0.1667, 0.1616], ["Ga", 0.8333, 0.5, 0.1616], ["Ga", 0.0, 0.8333, 0.1616], ["Ga", 1.0, 0.3333, 0.1616], ["N", 0.0, 0.5, 0.1748], ["N", 0.1667, 0.8333, 0.1748], ["N", 0.0, 0.0, 0.1748], ["N", 0.1667, 0.3333, 0.1748], ["N", 0.3333, 0.6667, 0.1748], ["N", 0.3333, 0.1667, 0.1748], ["N", 0.5, 0.5, 0.1748], ["N", 0.6667, 0.8333, 0.1748], ["N", 0.5, 0.0, 0.1748], ["N", 0.6667, 0.3333, 0.1748], ["N", 0.8333, 0.6667, 0.1748], ["N", 0.8333, 0.1667, 0.1748], ["Ga", 0.0, 0.5, 0.2154], ["Ga", 0.1667, 0.8333, 0.2154], ["Ga", 0.0, 0.0, 0.2154], ["Ga", 0.1667, 0.3333, 0.2154], ["Ga", 0.3333, 0.6667, 0.2154], ["Ga", 0.3333, 0.1667, 0.2154], ["Ga", 0.5, 0.5, 0.2154], ["Ga", 0.6667, 0.8333, 0.2154], ["Ga", 0.5, 0.0, 0.2154], ["Ga", 0.6667, 0.3333, 0.2154], ["Ga", 0.8333, 0.6667, 0.2154], ["Ga", 0.8333, 0.1667, 0.2154], ["N", 0.1667, 0.6667, 0.2287], ["N", 0.3333, 1.0, 0.2287], ["N", 0.1667, 0.1667, 0.2287], ["N", 0.3333, 0.5, 0.2287], ["N", 0.5, 0.8333, 0.2287], ["N", 0.5, 0.3333, 0.2287], ["N", 0.6667, 0.6667, 0.2287], ["N", 0.8333, 1.0, 0.2287], ["N", 0.6667, 0.1667, 0.2287], ["N", 0.8333, 0.5, 0.2287], ["N", 0.0, 0.8333, 0.2287], ["N", 1.0, 0.3333, 0.2287], ["H", 0.3333, 1.0, 0.2499], ["H", 0.1667, 0.1667, 0.2499], ["H", 0.3333, 0.5, 0.2499], ["H", 0.5, 0.8333, 0.2499], ["H", 0.6667, 0.6667, 0.2499], ["H", 0.6667, 0.1667, 0.2499], ["H", 0.8333, 0.5, 0.2499], ["H", 0.0, 0.8333, 0.2499], ["H", 1.0, 0.3333, 0.2499], ["O", 0.881, 0.3853, 0.9207], ["O", 0.5059, 0.6328, 0.7953], ["O", 0.5025, 0.9162, 0.8202], ["Sc", 0.9583, 0.0939, 0.8247], ["Ge", 0.8617, 0.5122, 0.9433], ["Sc", 0.2565, 0.747, 0.9334], ["O", 0.3331, 0.4861, 0.666], ["O", 0.4281, 0.9214, 0.7662], ["Ge", 0.8184, 0.2502, 0.782], ["O", 0.0086, 0.4968, 0.6206], ["O", 0.8768, 0.9807, 0.8627], ["O", 0.7635, 0.5472, 0.9155], ["Ge", 0.7588, 0.2791, 0.7198], ["Ge", 0.2927, 0.285, 0.8842], ["O", 0.3537, 0.352, 0.9176], ["O", 0.4347, 0.0192, 0.8706], ["O", 0.7869, 0.4697, 0.6598], ["Sc", 0.4206, 0.7041, 0.8207], ["O", 0.4031, 0.7502, 0.6638], ["O", 0.387, 0.1932, 0.9613], ["O", 0.1451, 0.1264, 0.8189], ["O", 0.2975, 0.4228, 0.8662], ["O", 0.1934, 0.8441, 0.6185], ["O", 0.8401, 0.8522, 0.8184], ["Ge", 0.604, 0.5548, 0.7867], ["O", 0.198, 0.1942, 0.6689], ["O", 0.7183, 0.9089, 0.9039], ["Ge", 0.2003, 0.0128, 0.8086], ["Ge", 0.028, 0.425, 0.8288], ["Ge", 0.4694, 0.0184, 0.7356], ["O", 0.5307, 0.5107, 0.6178], ["O", 0.9919, 0.0322, 0.6233], ["O", 0.1326, 0.3476, 0.9603], ["Sc", 0.547, 0.4108, 0.9348], ["O", 0.2789, 0.9555, 0.9182], ["O", 0.1424, 0.1142, 0.8871], ["Ge", 0.911, 0.7654, 0.7975], ["Sc", 0.5485, 0.9219, 0.8733], ["Ge", 0.4866, 0.0252, 0.7962], ["O", 0.7773, 0.6737, 0.7734], ["O", 0.659, 0.833, 0.9606], ["O", 0.9745, 0.229, 0.9109], ["Ge", 0.5907, 0.8012, 0.9278], ["Sc", 0.2366, 0.9924, 0.8777], ["Ge", 0.3604, 0.3517, 0.6779], ["O", 0.6391, 0.1806, 0.7874], ["O", 0.8707, 0.3304, 0.7492], ["O", 0.0714, 0.8974, 0.7843], ["O", 0.3337, 0.7297, 0.8589], ["O", 0.6423, 0.4955, 0.817], ["O", 0.8822, 0.3904, 0.8072], ["O", 0.6586, 0.8369, 0.6205], ["O", 0.1773, 0.322, 0.6189], ["Sc", 0.7177, 0.2452, 0.6507], ["Sc", 0.8734, 0.3033, 0.8824], ["O", 0.839, 0.1732, 0.9618], ["O", 0.6473, 0.1014, 0.7279], ["Ge", 0.013, 0.8262, 0.9492], ["O", 0.4086, 0.138, 0.7363], ["O", 0.3905, 0.3603, 0.7134], ["O", 0.3329, 0.6292, 0.6174], ["O", 0.0178, 0.9788, 0.9616], ["Sc", 0.2118, 0.5773, 0.6502], ["Sc", 0.9329, 0.0323, 0.9039], ["O", 0.9821, 0.4784, 0.9646], ["Ge", 0.5003, 0.3226, 0.7336], ["Sc", 0.7803, 0.9992, 0.6415], ["Sc", 0.3641, 0.6053, 0.8854], ["Ge", 0.6352, 0.476, 0.6441], ["O", 0.3289, 0.6675, 0.9625], ["O", 0.5095, 0.6239, 0.9166], ["O", 0.3758, 0.0967, 0.799], ["O", 0.9852, 0.2695, 0.8463], ["O", 0.9547, 0.6668, 0.8195], ["O", 0.2041, 0.9133, 0.8368], ["Sc", 0.7859, 0.4933, 0.8375], ["Sc", 0.3194, 0.495, 0.9428], ["O", 0.6995, 0.3494, 0.8677], ["O", 0.7942, 0.6745, 0.867], ["O", 0.5157, 0.414, 0.764], ["O", 0.5849, 0.7605, 0.8533], ["O", 0.1645, 0.831, 0.9643], ["Ge", 0.4116, 0.0783, 0.9401], ["O", 0.9789, 0.4992, 0.8572], ["O", 0.4549, 0.8262, 0.9112], ["O", 0.4915, 0.3301, 0.6617], ["O", 0.4941, 0.0433, 0.6168], ["O", 0.6947, 0.3966, 0.9614], ["O", 0.6647, 0.3703, 0.7195], ["O", 0.0693, 0.7728, 0.8776], ["O", 0.0859, 0.6466, 0.6645], ["Ge", 0.5554, 0.1947, 0.8805], ["O", 0.0179, 0.6723, 0.9261], ["O", 0.6541, 0.3431, 0.6201], ["O", 0.8096, 0.168, 0.6223], ["O", 0.368, 0.0037, 0.6661], ["O", 0.4027, 0.887, 0.7108], ["Ge", 0.7624, 0.8051, 0.8527], ["O", 0.8693, 0.6714, 0.9647], ["Sc", 0.1378, 0.7096, 0.845], ["Ge", 0.91, 0.6959, 0.8972], ["Ge", 0.9669, 0.3133, 0.9435], ["O", 0.4783, 0.4869, 0.9639], ["O", 0.398, 0.2172, 0.8711], ["Ge", 0.9454, 0.5878, 0.6422], ["O", 0.821, 0.2819, 0.6867], ["O", 0.8703, 0.6644, 0.621], ["O", 0.5358, 0.2161, 0.9174], ["O", 0.2875, 0.1294, 0.6187], ["O", 0.8877, 0.1488, 0.7924], ["O", 0.6366, 0.0208, 0.6652], ["O", 0.225, 0.5633, 0.9145], ["Ge", 0.1591, 0.1717, 0.6339], ["Ge", 0.4592, 0.9153, 0.6765], ["O", 0.4695, 0.9848, 0.9598], ["Sc", 0.5072, 0.6526, 0.6438], ["Ge", 0.3318, 0.9975, 0.6311], ["O", 0.9425, 0.8501, 0.916], ["O", 0.6877, 0.1277, 0.8805], ["O", 0.184, 0.5695, 0.818], ["O", 0.6458, 0.6213, 0.6625]]}, "structure_after_r2scan": {"lattice_angstrom": [[9.567, 5.524, 0.0], [-9.567, 5.524, 0.0], [0.0, 0.0, 48.222]], "sites_fractional": [["Ga", 0.9997, 0.4985, 0.5824], ["Ga", 0.1678, 0.8325, 0.5809], ["Ga", 0.9964, 0.0004, 0.5829], ["Ga", 0.1698, 0.3357, 0.5812], ["Ga", 0.3318, 0.6629, 0.5813], ["Ga", 0.3302, 0.1642, 0.579], ["Ga", 0.5018, 0.4987, 0.5809], ["Ga", 0.6638, 0.8308, 0.5821], ["Ga", 0.5013, 0.003, 0.5802], ["Ga", 0.6636, 0.3328, 0.5824], ["Ga", 0.8384, 0.6655, 0.5834], ["Ga", 0.8325, 0.1707, 0.5831], ["N", 0.1653, 0.6647, 0.5684], ["N", 0.3325, 0.9997, 0.567], ["N", 0.1626, 0.164, 0.5683], ["N", 0.3358, 0.4982, 0.5674], ["N", 0.4989, 0.8334, 0.5687], ["N", 0.4974, 0.33, 0.568], ["N", 0.6723, 0.6686, 0.5691], ["N", 0.8313, 0.0015, 0.5699], ["N", 0.6691, 0.1699, 0.5683], ["N", 0.833, 0.4983, 0.5688], ["N", 0.0006, 0.8364, 0.5696], ["N", 0.0006, 0.3327, 0.5692], ["Ga", 0.1663, 0.666, 0.5281], ["Ga", 0.3332, 0.9997, 0.5272], ["Ga", 0.1655, 0.1662, 0.5278], ["Ga", 0.3338, 0.4996, 0.5276], ["Ga", 0.4998, 0.8331, 0.5281], ["Ga", 0.5002, 0.3332, 0.5277], ["Ga", 0.6682, 0.6673, 0.5284], ["Ga", 0.8331, 0.0006, 0.5287], ["Ga", 0.6676, 0.1678, 0.5281], ["Ga", 0.8334, 0.5, 0.5284], ["Ga", 0.9996, 0.8338, 0.5286], ["Ga", 0.9998, 0.3333, 0.5284], ["N", 0.0, 0.5, 0.5147], ["N", 0.1667, 0.8333, 0.5147], ["N", 0.0, 0.0, 0.5147], ["N", 0.1667, 0.3333, 0.5147], ["N", 0.3333, 0.6667, 0.5147], ["N", 0.3333, 0.1667, 0.5147], ["N", 0.5, 0.5, 0.5147], ["N", 0.6667, 0.8333, 0.5147], ["N", 0.5, 0.0, 0.5147], ["N", 0.6667, 0.3333, 0.5147], ["N", 0.8333, 0.6667, 0.5147], ["N", 0.8333, 0.1667, 0.5147], ["Ga", 0.0, 0.5, 0.4741], ["Ga", 0.1667, 0.8333, 0.4741], ["Ga", 0.0, 0.0, 0.4741], ["Ga", 0.1667, 0.3333, 0.4741], ["Ga", 0.3333, 0.6667, 0.4741], ["Ga", 0.3333, 0.1667, 0.4741], ["Ga", 0.5, 0.5, 0.4741], ["Ga", 0.6667, 0.8333, 0.4741], ["Ga", 0.5, 0.0, 0.4741], ["Ga", 0.6667, 0.3333, 0.4741], ["Ga", 0.8333, 0.6667, 0.4741], ["Ga", 0.8333, 0.1667, 0.4741], ["N", 0.1667, 0.6667, 0.4608], ["N", 0.3333, 1.0, 0.4608], ["N", 0.1667, 0.1667, 0.4608], ["N", 0.3333, 0.5, 0.4608], ["N", 0.5, 0.8333, 0.4608], ["N", 0.5, 0.3333, 0.4608], ["N", 0.6667, 0.6667, 0.4608], ["N", 0.8333, 1.0, 0.4608], ["N", 0.6667, 0.1667, 0.4608], ["N", 0.8333, 0.5, 0.4608], ["N", 0.0, 0.8333, 0.4608], ["N", 1.0, 0.3333, 0.4608], ["Ga", 0.1667, 0.6667, 0.4203], ["Ga", 0.3333, 1.0, 0.4203], ["Ga", 0.1667, 0.1667, 0.4203], ["Ga", 0.3333, 0.5, 0.4203], ["Ga", 0.5, 0.8333, 0.4203], ["Ga", 0.5, 0.3333, 0.4203], ["Ga", 0.6667, 0.6667, 0.4203], ["Ga", 0.8333, 1.0, 0.4203], ["Ga", 0.6667, 0.1667, 0.4203], ["Ga", 0.8333, 0.5, 0.4203], ["Ga", 0.0, 0.8333, 0.4203], ["Ga", 1.0, 0.3333, 0.4203], ["N", 0.0, 0.5, 0.407], ["N", 0.1667, 0.8333, 0.407], ["N", 0.0, 0.0, 0.407], ["N", 0.1667, 0.3333, 0.407], ["N", 0.3333, 0.6667, 0.407], ["N", 0.3333, 0.1667, 0.407], ["N", 0.5, 0.5, 0.407], ["N", 0.6667, 0.8333, 0.407], ["N", 0.5, 0.0, 0.407], ["N", 0.6667, 0.3333, 0.407], ["N", 0.8333, 0.6667, 0.407], ["N", 0.8333, 0.1667, 0.407], ["Ga", 0.0, 0.5, 0.3664], ["Ga", 0.1667, 0.8333, 0.3664], ["Ga", 0.0, 0.0, 0.3664], ["Ga", 0.1667, 0.3333, 0.3664], ["Ga", 0.3333, 0.6667, 0.3664], ["Ga", 0.3333, 0.1667, 0.3664], ["Ga", 0.5, 0.5, 0.3664], ["Ga", 0.6667, 0.8333, 0.3664], ["Ga", 0.5, 0.0, 0.3664], ["Ga", 0.6667, 0.3333, 0.3664], ["Ga", 0.8333, 0.6667, 0.3664], ["Ga", 0.8333, 0.1667, 0.3664], ["N", 0.1667, 0.6667, 0.3531], ["N", 0.3333, 1.0, 0.3531], ["N", 0.1667, 0.1667, 0.3531], ["N", 0.3333, 0.5, 0.3531], ["N", 0.5, 0.8333, 0.3531], ["N", 0.5, 0.3333, 0.3531], ["N", 0.6667, 0.6667, 0.3531], ["N", 0.8333, 1.0, 0.3531], ["N", 0.6667, 0.1667, 0.3531], ["N", 0.8333, 0.5, 0.3531], ["N", 0.0, 0.8333, 0.3531], ["N", 1.0, 0.3333, 0.3531], ["H", 0.3333, 1.0, 0.332], ["H", 0.1667, 0.1667, 0.332], ["H", 0.3333, 0.5, 0.332], ["H", 0.5, 0.8333, 0.332], ["H", 0.6667, 0.6667, 0.332], ["H", 0.6667, 0.1667, 0.332], ["H", 0.8333, 0.5, 0.332], ["H", 0.0, 0.8333, 0.332], ["H", 1.0, 0.3333, 0.332], ["Ga", 1.0, 0.4989, 0.0027], ["Ga", 0.1679, 0.834, 0.0025], ["Ga", 0.0011, 0.9986, 0.999], ["Ga", 0.1599, 0.3329, 0.9995], ["Ga", 0.3339, 0.669, 0.0003], ["Ga", 0.3392, 0.1699, 0.9988], ["Ga", 0.4988, 0.499, 0.0012], ["Ga", 0.6646, 0.8331, 0.9984], ["Ga", 0.498, 0.0001, 0.9983], ["Ga", 0.6707, 0.34, 0.9991], ["Ga", 0.8349, 0.6668, 0.0025], ["Ga", 0.8321, 0.1656, 0.9997], ["N", 0.1673, 0.6665, 0.0142], ["N", 0.3347, 0.0028, 0.0134], ["N", 0.1694, 0.1692, 0.0113], ["N", 0.3296, 0.4989, 0.0131], ["N", 0.5009, 0.8363, 0.0128], ["N", 0.5031, 0.3344, 0.0136], ["N", 0.6667, 0.668, 0.0129], ["N", 0.8335, 0.9983, 0.0123], ["N", 0.6647, 0.1683, 0.0117], ["N", 0.8343, 0.5006, 0.0148], ["N", 0.001, 0.8349, 0.0146], ["N", 0.9975, 0.3308, 0.0145], ["Ga", 0.1671, 0.6666, 0.0543], ["Ga", 0.3345, 0.0012, 0.0537], ["Ga", 0.1674, 0.1671, 0.0528], ["Ga", 0.3322, 0.4996, 0.0536], ["Ga", 0.5005, 0.8343, 0.0533], ["Ga", 0.5007, 0.3331, 0.0537], ["Ga", 0.6665, 0.6674, 0.0537], ["Ga", 0.8333, 0.9995, 0.053], ["Ga", 0.6661, 0.167, 0.0529], ["Ga", 0.8328, 0.4995, 0.0546], ["Ga", 0.0002, 0.8341, 0.0544], ["Ga", 0.9997, 0.3324, 0.0543], ["N", 0.0, 0.5, 0.0671], ["N", 0.1667, 0.8333, 0.0671], ["N", 0.0, 0.0, 0.0671], ["N", 0.1667, 0.3333, 0.0671], ["N", 0.3333, 0.6667, 0.0671], ["N", 0.3333, 0.1667, 0.0671], ["N", 0.5, 0.5, 0.0671], ["N", 0.6667, 0.8333, 0.0671], ["N", 0.5, 0.0, 0.0671], ["N", 0.6667, 0.3333, 0.0671], ["N", 0.8333, 0.6667, 0.0671], ["N", 0.8333, 0.1667, 0.0671], ["Ga", 0.0, 0.5, 0.1077], ["Ga", 0.1667, 0.8333, 0.1077], ["Ga", 0.0, 0.0, 0.1077], ["Ga", 0.1667, 0.3333, 0.1077], ["Ga", 0.3333, 0.6667, 0.1077], ["Ga", 0.3333, 0.1667, 0.1077], ["Ga", 0.5, 0.5, 0.1077], ["Ga", 0.6667, 0.8333, 0.1077], ["Ga", 0.5, 0.0, 0.1077], ["Ga", 0.6667, 0.3333, 0.1077], ["Ga", 0.8333, 0.6667, 0.1077], ["Ga", 0.8333, 0.1667, 0.1077], ["N", 0.1667, 0.6667, 0.121], ["N", 0.3333, 1.0, 0.121], ["N", 0.1667, 0.1667, 0.121], ["N", 0.3333, 0.5, 0.121], ["N", 0.5, 0.8333, 0.121], ["N", 0.5, 0.3333, 0.121], ["N", 0.6667, 0.6667, 0.121], ["N", 0.8333, 1.0, 0.121], ["N", 0.6667, 0.1667, 0.121], ["N", 0.8333, 0.5, 0.121], ["N", 0.0, 0.8333, 0.121], ["N", 1.0, 0.3333, 0.121], ["Ga", 0.1667, 0.6667, 0.1616], ["Ga", 0.3333, 1.0, 0.1616], ["Ga", 0.1667, 0.1667, 0.1616], ["Ga", 0.3333, 0.5, 0.1616], ["Ga", 0.5, 0.8333, 0.1616], ["Ga", 0.5, 0.3333, 0.1616], ["Ga", 0.6667, 0.6667, 0.1616], ["Ga", 0.8333, 1.0, 0.1616], ["Ga", 0.6667, 0.1667, 0.1616], ["Ga", 0.8333, 0.5, 0.1616], ["Ga", 0.0, 0.8333, 0.1616], ["Ga", 1.0, 0.3333, 0.1616], ["N", 0.0, 0.5, 0.1748], ["N", 0.1667, 0.8333, 0.1748], ["N", 0.0, 0.0, 0.1748], ["N", 0.1667, 0.3333, 0.1748], ["N", 0.3333, 0.6667, 0.1748], ["N", 0.3333, 0.1667, 0.1748], ["N", 0.5, 0.5, 0.1748], ["N", 0.6667, 0.8333, 0.1748], ["N", 0.5, 0.0, 0.1748], ["N", 0.6667, 0.3333, 0.1748], ["N", 0.8333, 0.6667, 0.1748], ["N", 0.8333, 0.1667, 0.1748], ["Ga", 0.0, 0.5, 0.2154], ["Ga", 0.1667, 0.8333, 0.2154], ["Ga", 0.0, 0.0, 0.2154], ["Ga", 0.1667, 0.3333, 0.2154], ["Ga", 0.3333, 0.6667, 0.2154], ["Ga", 0.3333, 0.1667, 0.2154], ["Ga", 0.5, 0.5, 0.2154], ["Ga", 0.6667, 0.8333, 0.2154], ["Ga", 0.5, 0.0, 0.2154], ["Ga", 0.6667, 0.3333, 0.2154], ["Ga", 0.8333, 0.6667, 0.2154], ["Ga", 0.8333, 0.1667, 0.2154], ["N", 0.1667, 0.6667, 0.2287], ["N", 0.3333, 1.0, 0.2287], ["N", 0.1667, 0.1667, 0.2287], ["N", 0.3333, 0.5, 0.2287], ["N", 0.5, 0.8333, 0.2287], ["N", 0.5, 0.3333, 0.2287], ["N", 0.6667, 0.6667, 0.2287], ["N", 0.8333, 1.0, 0.2287], ["N", 0.6667, 0.1667, 0.2287], ["N", 0.8333, 0.5, 0.2287], ["N", 0.0, 0.8333, 0.2287], ["N", 1.0, 0.3333, 0.2287], ["H", 0.3333, 1.0, 0.2499], ["H", 0.1667, 0.1667, 0.2499], ["H", 0.3333, 0.5, 0.2499], ["H", 0.5, 0.8333, 0.2499], ["H", 0.6667, 0.6667, 0.2499], ["H", 0.6667, 0.1667, 0.2499], ["H", 0.8333, 0.5, 0.2499], ["H", 0.0, 0.8333, 0.2499], ["H", 1.0, 0.3333, 0.2499], ["O", 0.8811, 0.3793, 0.9207], ["O", 0.5144, 0.6303, 0.7951], ["O", 0.5115, 0.914, 0.8209], ["Sc", 0.9628, 0.0876, 0.8243], ["Ge", 0.8628, 0.5076, 0.943], ["Sc", 0.259, 0.7433, 0.9327], ["O", 0.3346, 0.4847, 0.6665], ["O", 0.4395, 0.9197, 0.7667], ["Ge", 0.8262, 0.2478, 0.7818], ["O", 0.0063, 0.4936, 0.6208], ["O", 0.8788, 0.975, 0.8621], ["O", 0.7664, 0.5433, 0.915], ["Ge", 0.764, 0.2778, 0.7198], ["Ge", 0.2965, 0.2809, 0.8836], ["O", 0.3555, 0.3483, 0.9171], ["O", 0.4375, 0.0152, 0.8703], ["O", 0.7883, 0.4689, 0.66], ["Sc", 0.427, 0.6998, 0.8204], ["O", 0.4053, 0.7494, 0.664], ["O", 0.3888, 0.1893, 0.9611], ["O", 0.1497, 0.1195, 0.8191], ["O", 0.3032, 0.4195, 0.8657], ["O", 0.1944, 0.842, 0.6187], ["O", 0.8452, 0.8455, 0.818], ["Ge", 0.6107, 0.551, 0.7861], ["O", 0.1985, 0.1917, 0.669], ["O", 0.725, 0.9044, 0.9042], ["Ge", 0.2064, 0.0078, 0.8082], ["Ge", 0.0356, 0.4187, 0.8291], ["Ge", 0.477, 0.0164, 0.7361], ["O", 0.529, 0.5068, 0.6181], ["O", 0.9914, 0.0306, 0.6235], ["O", 0.1338, 0.3448, 0.9602], ["Sc", 0.5477, 0.4064, 0.9348], ["O", 0.2822, 0.9521, 0.9179], ["O", 0.1466, 0.1101, 0.8864], ["Ge", 0.9173, 0.7596, 0.797], ["Sc", 0.5506, 0.9178, 0.8722], ["Ge", 0.4957, 0.0232, 0.7968], ["O", 0.7839, 0.6684, 0.7728], ["O", 0.6556, 0.8262, 0.9608], ["O", 0.9758, 0.223, 0.911], ["Ge", 0.5944, 0.7983, 0.9274], ["Sc", 0.2405, 0.9877, 0.8773], ["Ge", 0.3609, 0.349, 0.678], ["O", 0.6482, 0.1798, 0.7889], ["O", 0.8755, 0.3309, 0.7492], ["O", 0.0778, 0.8922, 0.7839], ["O", 0.3409, 0.7273, 0.8584], ["O", 0.6508, 0.4926, 0.8163], ["O", 0.8921, 0.3869, 0.8071], ["O", 0.6606, 0.8363, 0.6208], ["O", 0.1776, 0.3199, 0.6191], ["Sc", 0.7231, 0.2473, 0.6505], ["Sc", 0.8754, 0.2972, 0.8822], ["O", 0.8397, 0.1691, 0.9622], ["O", 0.6554, 0.1009, 0.7287], ["Ge", 0.0149, 0.8233, 0.9489], ["O", 0.4145, 0.1346, 0.7373], ["O", 0.3904, 0.3528, 0.7135], ["O", 0.3324, 0.6263, 0.6176], ["O", 0.014, 0.9731, 0.9615], ["Sc", 0.2141, 0.5785, 0.6507], ["Sc", 0.9375, 0.0273, 0.9033], ["O", 0.9804, 0.4727, 0.9647], ["Ge", 0.5032, 0.3182, 0.7334], ["Sc", 0.7817, 0.9988, 0.6419], ["Sc", 0.3703, 0.6022, 0.8848], ["Ge", 0.6355, 0.4736, 0.6442], ["O", 0.326, 0.6619, 0.9623], ["O", 0.5117, 0.6203, 0.9167], ["O", 0.3824, 0.0919, 0.7991], ["O", 0.9891, 0.2616, 0.8463], ["O", 0.9605, 0.6619, 0.8193], ["O", 0.2083, 0.9072, 0.8363], ["Sc", 0.7923, 0.4875, 0.837], ["Sc", 0.3201, 0.4912, 0.9422], ["O", 0.7043, 0.3442, 0.8673], ["O", 0.8013, 0.6711, 0.8666], ["O", 0.519, 0.4108, 0.7636], ["O", 0.5891, 0.7532, 0.8533], ["O", 0.1663, 0.8296, 0.9641], ["Ge", 0.4147, 0.0751, 0.9398], ["O", 0.9846, 0.493, 0.8572], ["O", 0.4593, 0.8232, 0.9107], ["O", 0.4925, 0.328, 0.6619], ["O", 0.4942, 0.0402, 0.6171], ["O", 0.6951, 0.3942, 0.9613], ["O", 0.6673, 0.3662, 0.7192], ["O", 0.0752, 0.7661, 0.8775], ["O", 0.0877, 0.6467, 0.6646], ["Ge", 0.5589, 0.1905, 0.8803], ["O", 0.0202, 0.667, 0.9261], ["O", 0.6549, 0.3408, 0.6202], ["O", 0.8108, 0.1666, 0.6223], ["O", 0.3675, 0.0007, 0.6664], ["O", 0.4098, 0.8868, 0.711], ["Ge", 0.767, 0.7988, 0.8521], ["O", 0.8717, 0.6683, 0.9646], ["Sc", 0.1424, 0.7039, 0.8446], ["Ge", 0.9154, 0.6905, 0.8969], ["Ge", 0.967, 0.3079, 0.9434], ["O", 0.4758, 0.4799, 0.9639], ["O", 0.4026, 0.2136, 0.871], ["Ge", 0.9467, 0.5877, 0.6424], ["O", 0.825, 0.2804, 0.6866], ["O", 0.8716, 0.6635, 0.6211], ["O", 0.5396, 0.2123, 0.9172], ["O", 0.2872, 0.1269, 0.6189], ["O", 0.8944, 0.1445, 0.7917], ["O", 0.6388, 0.0211, 0.6654], ["O", 0.2288, 0.5614, 0.9136], ["Ge", 0.1592, 0.1698, 0.6339], ["Ge", 0.4619, 0.915, 0.6765], ["O", 0.4718, 0.9823, 0.9599], ["Sc", 0.5078, 0.6508, 0.644], ["Ge", 0.3325, 0.9956, 0.6314], ["O", 0.9496, 0.8469, 0.9153], ["O", 0.6899, 0.122, 0.8808], ["O", 0.1915, 0.5629, 0.8183], ["O", 0.6457, 0.6186, 0.6625]]}, "definitions": "The barrier for holes is the channel's valence edge less the insulator's, and that for electrons is the insulator's conduction edge less the channel's. By our own rule, the glass's valence edge passes over one filled level for every 20 anions, which in oxides usually puts it 0.2 to 0.7 eV under the highest, and with nitrogen can put it further. Its conduction edge passes over up to as many empty levels that are spread over fewer than ten atoms.", "run_times": ["r²SCAN and HSE06 on the channel's crystal (4 atoms): 11 s on 16 vCPUs (Intel Xeon).", "melt, quench and vibrations of the glass with PET-MAD, 6 runs (112 atoms): 1,187 to 1,273 s each on 4 vCPUs (Intel Xeon).", "r²SCAN relaxation of the glass in the DFT code, 6 runs (112 atoms): 120 to 561 s each on 16 vCPUs (AMD EPYC).", "levels of the glass in the DFT code, once with HSE06 and twice with dielectric-dependent PBE0, 6 runs (112 atoms): 342 to 912 s each on 16 vCPUs (AMD EPYC, Intel Xeon).", "melt and quench of the insulator on the channel with PET-MAD, 10 runs (289 atoms): 806 to 1,917 s each on 16 vCPUs (AMD EPYC, Intel Xeon).", "r²SCAN relaxation of the stack in the DFT code, 10 runs (379 atoms): 399 to 1,621 s each on 16 vCPUs (AMD EPYC, Intel Xeon)."]}